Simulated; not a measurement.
{"formula": "CaC2", "space_group": "I4/mmm", "property": "relaxed structure and ground state", "method": {"name": "revPBE+D3", "program": "dft", "in_general": "The crystal is relaxed with density functional theory in a plane-wave PAW code, using revPBE+D3, with spin. That is revPBE, a GGA functional, with the D3(BJ) correction for dispersion forces. DFT starts from a learned potential's guess (PET-MAD or PET-OMat) where that lies near the starting structure, and from the starting structure too where the guess goes far. A few collinear magnetic orders are tried wherever a moment survives, and the relaxation keeps the starting symmetry unless such an order lowers it. All this is at 0 K, for perfectly ordered crystals, without zero-point energy, spin–orbit coupling or a Hubbard U."}, "structure": {"cell": {"a": 3.843, "c": 6.361}, "sites": [["Ca", "2a", 0, 0, 0], ["C", "4e", 0, 0, 0.4008]], "relaxed_in": "revPBE+D3", "starting_structure": "a calculated one from the Materials Project", "before_relaxation": {"space_group": "I4/mmm", "cell": {"a": 3.869, "c": 6.404}, "sites": [["Ca", "2a", 0, 0, 0], ["C", "4e", 0, 0, 0.4021]]}}, "values": {"volume_Å3_per_atom": 15.66, "density_g_per_cm3": 2.27, "formation_energy_eV_per_atom": -0.017, "band_gap_eV": 1.3, "least_direct_gap_eV": 2.36, "magnetic_order": "none"}, "notes_on_the_results": {"notes": ["Relaxed CaC₂: space group I4/mmm, 3 atoms in the primitive cell, 15.66 Å³ per atom, 2.27 g/cm³", "Neighbours: Ca has 10 C (2 at 2.55 and 8 at 2.79 Å). C has 1 C at 1.26 Å and 5 Ca (1 at 2.55 and 4 at 2.79 Å). The shortest Ca–Ca distance is 3.84 Å.", "Formation energy: −0.017 eV per atom, from fcc Ca (space group Fm-3m) and graphite (space group P6_3/mmc).", "Magnetism: no moments survive from a start with parallel spins.", "Band gap (revPBE+D3): 1.30 eV, indirect, from a point near k = (0, 0, 0.83) to the zone-boundary point k = (0.5, 0.5, 0). The least direct gap is 2.36 eV, at the zone-boundary point k = (0.5, 0.5, 0). Here k is in the reciprocal axes of the conventional cell."]}, "run_times": {"this_calculation": ["revPBE+D3 single point, 2 runs (3 atoms): 3 s (200 k-points, spin-polarised) and 3 s (800 k-points) on 4 vCPUs (Intel Xeon).", "revPBE+D3 relaxation (3 atoms, 200 k-points, 5 steps): 3 s on 4 vCPUs (Intel Xeon).", "revPBE+D3 single point with band energies, 2 runs (3 atoms, 200 k-points): 2 s (bands at 10 k-points) and 3 s (bands at 114 k-points) on 4 vCPUs (Intel Xeon).", "s-dftd3, D3 dispersion energies at several volumes (3 atoms): 1 s on 4 vCPUs (Intel Xeon).", "Together these used 60 vCPU-seconds."]}}